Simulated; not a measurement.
{"formula": "NdTb3S6", "space_group": "P2_1/m", "property": "band gap", "method": {"name": "HSE06, without phonons or spin–orbit coupling", "program": "our DFT code", "known_error": "In our tests on six semiconductors with 4f electrons in the core, HSE06's gap was narrower than the measured one, mostly an edge of absorption, by 0.35 eV on average and by up to 0.6."}, "notes": ["Real 4f levels can lie within the gap, and absorb light below it.", "The remaining notes are on the crystal's structure and ground state.", "Nd and Tb are calculated as trivalent, with their 4f electrons held in the core, so those moments and levels are left out. Their PAW files are pslibrary's, regenerated with an added f projector that was set by agreement with VASP."], "structure": {"cell": {"a": 11.104, "b": 4, "c": 11.389, "beta": 108.65}, "sites": [["Nd", "2e", 0.048, 0.25, 0.1934], ["Tb", "2e", 0.1615, 0.25, 0.5859], ["Tb", "2e", 0.4388, 0.25, 0.332], ["Tb", "2e", 0.6808, 0.25, 0.0028], ["S", "2e", 0.1162, 0.25, 0.9628], ["S", "2e", 0.3961, 0.25, 0.56], ["S", "2e", 0.4777, 0.25, 0.1116], ["S", "2e", 0.7379, 0.25, 0.7735], ["S", "2e", 0.8052, 0.25, 0.2513], ["S", "2e", 0.9179, 0.25, 0.5953]], "relaxed_in": "r²SCAN", "starting_structure": "a calculated one from the Alexandria database"}, "values": {"band_gap_eV": 1.81, "gap_type": "direct", "valence_top_at": "Γ", "conduction_bottom_at": "Γ", "least_direct_gap_eV": 1.81}, "ground_state": {"method": "r²SCAN", "program": "our DFT code", "energy_above_hull_meV_per_atom": 0, "band_gap_eV": 1.34, "magnetic_order_without_4f_moments": "none"}, "run_times": {"this_property": ["Our DFT code, HSE06 single point with band energies (20 atoms, 36 k-points, bands at 3 k-points): 23 min on 32 vCPUs (Intel Xeon)."]}}